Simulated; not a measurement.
{"formula": "Sc5Ru4Hg", "space_group": "P4/mmm", "property": "Bader charges", "method": {"name": "r²SCAN, with Bader's analysis of the density", "program": "our DFT code", "known_error": "In our tests on over 100 crystals, our DFT code's and VASP's mean charges of an element differed by 0.01 e in the median, and by about 0.3 e at most, in perchlorates, where our DFT code's match a calculation with all the electrons."}, "notes": ["Sites are numbered by element in the order of the structure's list, and are given only where an element's atoms differ by 0.05 e or more.", "A Bader charge is not an oxidation state: in a salt it's usually smaller, and in an alloy it also counts how the atoms share the space.", "Our own script averages the atoms' charges, and gives any maximum of the density on a bond between two like atoms of a non-metal or metalloid to those atoms.", "Electrons between the atoms, as in an electride, count as an atom's unless the density has a maximum there.", "The values leave out spin–orbit coupling."], "structure": {"cell": {"a": 3.228, "c": 16.613}, "sites": [["Sc", "1a", 0, 0, 0], ["Sc", "2g", 0, 0, 0.1892], ["Sc", "2g", 0, 0, 0.3767], ["Ru", "2h", 0.5, 0.5, 0.0965], ["Ru", "2h", 0.5, 0.5, 0.2897], ["Hg", "1d", 0.5, 0.5, 0.5]], "relaxed_in": "r²SCAN", "starting_structure": "a calculated one from the Open Quantum Materials Database"}, "values": {"mean_charges_e": {"Sc": 1.49, "Ru": -1.59, "Hg": -1.1}, "charges_of_unlike_sites_e": {"Ru1": -1.52, "Ru2": -1.65}, "mean_basin_volumes_Å3": {"Sc": 10.4, "Ru": 23.4, "Hg": 27.6}}, "ground_state": {"method": "r²SCAN", "program": "our DFT code", "energy_above_hull_meV_per_atom": 2, "magnetic_order": "none"}, "run_times": {"this_property": ["Our DFT code, r²SCAN single point with Bader charges (10 atoms, 484 k-points): 32 s on 4 vCPUs (Intel Xeon)."]}}